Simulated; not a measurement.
{"formula": "Zr2CO", "space_group": "R-3m", "property": "relaxed structure and formation energy", "method": {"name": "r²SCAN", "program": "our DFT code", "known_error": "On compounds other than oxides and halides in our tests, it missed measured formation enthalpies by 0.06 eV per atom and volumes by 1.6% on average. Its competing phases and elements may have used one too. Put on one zero, their energies agreed within 0.13 meV per atom in nine of ten, but about one magnetic run in fifty ended in another state."}, "notes": ["A learned potential took the relaxation's first steps, and DFT finished it. No distortion of lower symmetry was looked for, except any that an order of spins or orbitals brings, so the crystal may be unstable against one.", "The hull is built from a list of measured and predicted phases of these elements, in the same method. Most of those were relaxed by a learned potential and then loosely by DFT, which in a few left the potential's cell as it was.", "In our tests the cohesive energies of 22 transition metals missed by 0.4 eV per atom on average, and a compound carries its elements' errors in proportion.", "The states at the Fermi level are averaged over about 0.1 eV.", "The formation energy is relative to ω-Zr (lower in r²SCAN than its usual form), graphite and O₂ molecules."], "caution": "Some of these results are doubtful; see the notes after them.", "values": {"formation_energy_eV_per_atom": -1.968, "energy_above_hull_meV_per_atom": 27, "cohesive_energy_eV_per_atom": 7.43, "band_gap_eV": 0.0, "states_at_fermi_level_per_eV_per_atom": 0.26, "unenhanced_sommerfeld_coefficient_mJ_per_K2_per_mol_of_atoms": 0.61, "density_g_per_cm3": 6.9, "volume_Å3_per_atom": 12.66, "magnetic_order": "none", "dimensions_of_bonding": 3, "is_polar": false, "nearest_neighbours_Å": {"Zr–C": 2.27, "Zr–O": 2.4}, "neighbours": {"Zr": "3 C at 2.27 Å and 3 O at 2.40 Å [ZrC₃O₃ octahedron, angles 86 to 93°]", "C": "6 Zr at 2.27 Å", "O": "6 Zr at 2.40 Å"}, "shortest_distances_of_other_pairs_Å": {"Zr–Zr": 3.13}, "lowest_mixture_of_other_formulas": [{"formula": "Zr6C3O2", "space_group": "C2/m", "share_of_atoms": 0.55, "formation_energy_eV_per_atom": -1.685, "structure_is_from": "Alexandria"}, {"formula": "Zr3C2O", "space_group": "C2/m", "share_of_atoms": 0.3, "formation_energy_eV_per_atom": -1.69, "structure_is_by_analogy": true}, {"formula": "ZrO2", "space_group": "P2_1/c", "share_of_atoms": 0.15, "formation_energy_eV_per_atom": -3.742, "structure_is_from": "the Materials Project"}], "energy_above_that_mixture_meV_per_atom": 27}, "structure": {"cell": {"a": 3.281, "c": 16.289}, "sites": [["Zr", "6c", 0, 0, 0.2568], ["C", "3a", 0, 0, 0], ["O", "3b", 0, 0, 0.5]], "relaxed_in": "r²SCAN", "before_relaxation": {"source": "a guess, made by putting other elements into another crystal's structure, and relaxing or resizing it with learned potentials", "space_group": "R-3m", "cell": {"a": 3.285, "c": 16.302}, "sites": [["Zr", "6c", 0, 0, 0.2561], ["C", "3a", 0, 0, 0], ["O", "3b", 0, 0, 0.5]]}}, "repeats": [{"of": "relaxation and ground state", "report": ["VASP relaxed Zr₂CO again in r²SCAN, from our DFT code's structure but with its own starting spins, with VASP's own PAW files and energies of the elements. Our DFT code's values are in brackets.", "It has space group R-3m, with a = 3.282 Å (3.281 Å), c = 16.292 Å (16.289 Å), and no atom shifted by more than 0.001 Å within the cell.", "Formation energy: −1.972 eV per atom (−1.968).", "Volume: 12.66 Å³ per atom (12.66).", "Gap: 0.00 eV (0.00)."], "run_times": {"this_calculation": ["The learned potential PET-OMat, finite-difference Hessian to precondition DFT's relaxation, 2 runs (4 atoms): 9 to 10 s each on 4 vCPUs (AMD EPYC)."]}}], "notes_on_the_results": {"notes": ["Learned potentials relaxed some other structures of this formula and put them higher, and DFT didn't calculate them, so one may still be lower. The nearest is in space group C2/c, and is estimated to lie about 20 meV per atom higher.", "The relaxed crystal is itself among the listed phases, one built by analogy with a form of Zr₆C₃O₂N.", "No lower state came from starting with parallel spins.", "Its electrons could fill whole bands, but these overlap the next by at least 1.30 eV."]}, "run_times": {"relaxation_and_ground_state": ["The learned potential PET-MAD, first guess at the structure, which DFT may not use (4 atoms): 14 s on 4 vCPUs (AMD EPYC).", "Our DFT code, r²SCAN single point, 4 runs (4 atoms): from 6 s (784 k-points, light settings) to 8 s (784 k-points, spin-polarised, light settings) on 4 vCPUs (AMD EPYC), summing to 29 s.", "Our DFT code, r²SCAN relaxation (4 atoms, 864 k-points, 5 steps): 10 s on 4 vCPUs (AMD EPYC).", "Our DFT code, r²SCAN relaxation (4 atoms, 4,000 k-points, 5 steps): 10 s on 16 vCPUs (AMD EPYC).", "Our DFT code, r²SCAN single point with band energies (4 atoms, 864 k-points, bands at 396 k-points): 9 s on 4 vCPUs (AMD EPYC).", "Together these used 6.8 vCPU-minutes."]}}